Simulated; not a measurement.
{"formula": "Sr2AlPaO6", "space_group": "P2_1/c", "property": "orbital make-up of the electronic states", "method": {"name": "r²SCAN, with Löwdin's projections of the states", "program": "our DFT code", "known_error": "In our tests on 61 crystals, our DFT code and VASP agreed within 0.05 eV on a centre and 1 point on a share nine times in ten, but another choice of orbitals often changes a share by 10 to 60% of itself, and typically moves a centre by 0.1 eV, or by 0.3 for an early metal's d and 0.7 for a metal's p."}, "notes": ["Our DFT code projects the states on free atoms' orbitals, made orthogonal by Löwdin's method, and our own script averages over energy, so counts and shares are approximate.", "A shell's centre is the mean energy of the middle 80% of its filled states, over all its element's atoms, and its marks are the means around their 10% and 90% points. Its count includes its share of the bonds, so a formally empty shell has one too.", "What a shell has below the lowest energy that is counted, as in the 2s bands of N, O and F, is left out, so its count can be short.", "Energies are from the valence-band top, and states are counted down to −12 eV. A shell may have gaps between its marks, so its centre is a mean and needn't be a level. Weight in a distant band can pull a mark far out, and the centre too.", "In reality the 5f states of Pa are much changed by spin–orbit coupling and by correlation, which are left out, so their figures are only a rough guide.", "The shares of the highest filled and the lowest empty state are means over any states that are degenerate with them. Those within 0.3 eV can differ, since a flatter band nearby can outweigh that state.", "The rest of the states lies in shells that aren't named, such as most elements' outer s, or in no orbital, as between the atoms. Most metals' empty p shells aren't projected on, so their neighbours' counts and shares take in part of that weight.", "The empty d shell of Sr is projected on for the shares, and not for the counts.", "The d shells of Sr and Pa are wide enough to take in part of the neighbours' states, so their weight in the filled states can be too high.", "The remaining notes are on the crystal's structure and ground state.", "Few compounds of Pa have been made, so a missing competing phase is likelier than usual.", "Where empty 5f levels set the gap, that in r²SCAN can be far narrower than a hybrid functional's, and we haven't tested it against measurement.", "With spin–orbit coupling a gap in r²SCAN is usually too narrow, so it needn't be nearer the real one than the gap without."], "structure": {"cell": {"a": 5.744, "b": 5.723, "c": 9.897, "beta": 125.16}, "sites": [["Sr", "4e", 0.2433, 0.0172, 0.7483], ["Al", "2a", 0, 0, 0], ["Pa", "2d", 0.5, 0, 0.5], ["O", "4e", 0.181, 0.2406, 0.4689], ["O", "4e", 0.2256, 0.7141, 0.4686], ["O", "4e", 0.2949, 0.0078, 0.2356]], "relaxed_in": "r²SCAN", "starting_structure": "a calculated one from the Alexandria database"}, "values": {"filled_shells": {"Al 3p": {"electrons_per_atom": 0.7, "centre_eV": -3.21, "lower_mark_eV": -4.0, "upper_mark_eV": -1.7}, "Pa 6d": {"electrons_per_atom": 1.8, "centre_eV": -2.76, "lower_mark_eV": -4.0, "upper_mark_eV": -1.5}, "Pa 5f": {"electrons_per_atom": 1.6, "centre_eV": -1.54, "lower_mark_eV": -3.0, "upper_mark_eV": -0.6}, "O 2p": {"electrons_per_atom": 4.9, "centre_eV": -1.78, "lower_mark_eV": -3.7, "upper_mark_eV": -0.3}}, "shares_within_0.3_eV_of_the_valence_band_top_percent": {"O 2p": 90, "Sr 4d": 2, "Pa 5f": 2, "the rest": 6}, "shares_within_0.3_eV_of_the_conduction_band_bottom_percent": {"Pa 5f": 97, "Sr 4d": 2, "the rest": 1}, "shares_of_the_highest_filled_state_percent": {"O 2p": 92, "Pa 5f": 2, "Sr 4d": 1, "the rest": 6}, "shares_of_the_lowest_empty_state_percent": {"Pa 5f": 96, "Sr 4d": 3, "the rest": 1}}, "ground_state": {"method": "r²SCAN", "program": "our DFT code", "energy_above_hull_meV_per_atom": 39, "magnetic_order": "none"}, "run_times": {"this_property": ["Our DFT code, r²SCAN single point with density of states, 2 runs (20 atoms, 75 k-points, 700-point k-mesh for the density of states): 22 to 23 s each on 16 vCPUs (AMD EPYC).", "Of these, the runs added for the analysis of the shells (methods run: r²SCAN) used 5.9 vCPU-minutes.", "Of these, the runs added for the analysis of the band edges (methods run: r²SCAN) used 6.1 vCPU-minutes.", "A calculation may also rest on runs that weren't added for it."]}}